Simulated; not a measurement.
{"formula": "Cr6Rh5Ir", "space_group": "Immm", "property": "orbital make-up of the electronic states", "method": {"name": "r²SCAN, with Löwdin's projections of the states", "program": "our DFT code", "known_error": "In our tests on 61 crystals, our DFT code and VASP agreed within 0.05 eV on a centre and 1 point on a share nine times in ten, but another choice of orbitals often changes a share by 10 to 60% of itself, and typically moves a centre by 0.1 eV, or by 0.3 for an early metal's d and 0.7 for a metal's p."}, "notes": ["Our DFT code projects the states on free atoms' orbitals, made orthogonal by Löwdin's method, and our own script averages over energy, so counts and shares are approximate.", "A shell's centre is the mean energy of the middle 80% of its filled states, over all its element's atoms, and its marks are the means around their 10% and 90% points. Its count includes its share of the bonds, so a formally empty shell has one too.", "Energies are from the Fermi level, and states are counted down to −12 eV, or −17 for Cr 3d. A shell may have gaps between its marks, so its centre is a mean and needn't be a level. Weight in a distant band can pull a mark far out, and the centre too.", "Densities of states are of both spins, and are converged to about 5%, except beside narrow peaks and in dips. Those at the Fermi level are averaged over about 0.1 eV, so beside a steep edge they take in its tail.", "The rest of the states lies in shells that aren't named, such as most elements' outer s, or in no orbital, as between the atoms. Most metals' empty p shells aren't projected on, so their neighbours' counts and shares take in part of that weight.", "These states are calculated without spin–orbit coupling, which would split Ir 5d.", "The remaining notes are on the crystal's structure and ground state.", "r²SCAN puts the magnetic metals Cr, Fe and Co too low in energy beside many of their compounds, so one that has been made can seem unstable, most of all where that element is among its competing phases.", "r²SCAN can give a metal moments that are too large, or that the real one lacks, and can choose the wrong order.", "r²SCAN's large moments on Cr made several metals' volumes over 5% too large in our tests."], "values": {"filled_shells": {"Cr 3d": {"electrons_per_atom": 4.9, "centre_eV": -1.98, "lower_mark_eV": -4.4, "upper_mark_eV": -0.5}, "Rh 4d": {"electrons_per_atom": 8.3, "centre_eV": -2.85, "lower_mark_eV": -4.7, "upper_mark_eV": -0.8}, "Ir 5d": {"electrons_per_atom": 8.0, "centre_eV": -3.2, "lower_mark_eV": -5.0, "upper_mark_eV": -0.8}}, "states_at_the_fermi_level_per_eV_per_atom": 1.05, "mean_states_per_eV_per_atom_in_ranges_from_the_fermi_level": {"−1.5 to 0 eV": 1.45, "−0.3 to 0 eV": 1.0, "0 to 0.3 eV": 0.95, "0 to 1.5 eV": 0.64}, "shares_at_the_fermi_level_percent": {"Cr 3d": 45, "Rh 4d": 28, "Ir 5d": 6, "the rest": 20}, "states_at_the_fermi_level_per_eV_per_atom_of_its_element": {"Cr 3d": 0.95, "Rh 4d": 0.71, "Ir 5d": 0.76}}, "structure": {"cell": {"a": 3.847, "b": 7.358, "c": 11.536}, "sites": [["Cr", "4g", 0, 0.2504, 0], ["Cr", "8l", 0, 0.2499, 0.3335], ["Rh", "2b", 0, 0.5, 0.5], ["Rh", "4i", 0, 0, 0.166], ["Rh", "4j", 0.5, 0, 0.333], ["Ir", "2c", 0.5, 0.5, 0]], "relaxed_in": "r²SCAN", "starting_structure": "a calculated one from the Alexandria database"}, "ground_state": {"method": "r²SCAN", "program": "our DFT code", "energy_above_hull_meV_per_atom": 10, "magnetic_order": "antiferromagnetic"}, "notes_on_the_results": {"notes": ["Within 1.5 eV of the Fermi level the density of states, per eV and atom and averaged over about 0.1 eV, is highest (2.18) at −0.75 eV. Within 1.5 eV of the Fermi level it is lowest (0.22) at the upper end of that range."]}, "run_times": {"this_property": ["Our DFT code, r²SCAN single point with density of states (24 atoms, 135 k-points, 918-point k-mesh for the density of states, spin-polarised): 3.4 min on 16 vCPUs (Intel Xeon)."]}}